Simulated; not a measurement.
{"formula": "C13H9CoNO5", "space_group": "C2/c", "property": "magnetic ground state among collinear orders", "method": {"name": "r²SCAN+rVV10", "program": "dft", "known_error": "On insulators without a U in our tests, it told rightly whether a magnet has a net moment or is an antiferromagnet in 124 of 135, missed measured ordered moments by 0.4 μB on average, and gave an order to 9 of 22 that really have none. Its competing phases and elements may have used one too. Put on one zero, their energies agreed within 0.13 meV per atom in nine of ten, but about one magnetic run in fifty ended in another state."}, "notes": ["The moments are spins alone, and a site's is that within a sphere whose radius is about 0.4 of its atom's shortest bond.", "A label such as O1 counts that element's sites, in the structure's order.", "Without a U, the gap in r²SCAN+rVV10 of a compound with moments on an open d shell can be several times too narrow."], "caution": "Some of these results are doubtful; see the notes after them.", "values": {"magnetic_order": "ferromagnetic", "kind_of_order_is_decided_in_this_method": false, "net_moment_μB_per_formula_unit": 3.0, "magnetisation_T": 0.11, "site_moments_μB": {"Co": 2.55, "O1": 0.05, "O3": 0.03, "O2": 0.03}, "list_of_orders": [{"order": "spins opposed in none of the Co–Co pairs at 3.50 Å, all at 9.18 Å and half at 10.63 Å", "energy_meV_per_magnetic_atom": -0.1}, {"order": "parallel spins", "energy_meV_per_magnetic_atom": 0}, {"order": "spins opposed in none of the Co–Co pairs at 3.50 Å, none at 9.18 Å and all at 10.63 Å", "energy_meV_per_magnetic_atom": 0.0}, {"order": "spins opposed in half of the Co–Co pairs at 3.50 Å, none at 9.18 Å and half at 10.63 Å", "energy_meV_per_magnetic_atom": 0.8}, {"order": "spins opposed in all of the Co–Co pairs at 3.50 Å, none at 9.18 Å and none at 10.63 Å", "energy_meV_per_magnetic_atom": 1.6}]}, "structure": {"cell": {"a": 19.941, "b": 9.177, "c": 6.992, "beta": 106.45}, "sites": [["N", "4e", 0, 0.2593, 0.25], ["H", "4e", 0, 0.6755, 0.25], ["H", "8f", 0.1125, 0.464, 0.8439], ["H", "8f", 0.1068, 0.2604, 0.3365], ["H", "8f", 0.1851, 0.1355, 0.2142], ["H", "8f", 0.1929, 0.2741, 0.638], ["Co", "4a", 0, 0, 0], ["C", "4e", 0, 0.5576, 0.25], ["C", "8f", 0.0617, 0.3304, 0.3003], ["C", "8f", 0.0625, 0.4805, 0.302], ["C", "8f", 0.1073, 0.1513, 0.8332], ["C", "8f", 0.1814, 0.2014, 0.918], ["C", "8f", 0.2137, 0.1875, 0.1224], ["C", "8f", 0.2183, 0.2637, 0.7963], ["O", "4e", 0, 0.1143, 0.25], ["O", "8f", 0.071, 0.143, 0.954], ["O", "8f", 0.0865, 0.1249, 0.6488]], "relaxed_in": "r²SCAN+rVV10", "starting_structure": "a measured one from the Crystallography Open Database"}, "ground_state": {"method": "r²SCAN+rVV10", "program": "dft", "energy_above_hull_meV_per_atom": 252}, "notes_on_the_results": {"notes": ["By their coarse meshes of k-points, the list's energies can be several meV off.", "The crystal's relaxation moved far from the starting structure.", "The magnetic order is undecided, since the lowest states are too close to rank with confidence. One of them has opposed spins and no net moment, and the values are for another.", "No state is clearly lower than this one, of those found from nine collinear starts. The list's distances and energies, per Co, are from rougher runs with fewer k-points, on the structure relaxed from parallel spins. With the full k-points, and relaxed only where that promised a gain, the best other state lies 0.1 meV per Co lower. That is so slight that parallel spins are shown by convention. In the rougher runs, an opposed order at +1.6 meV per Co has a gap in r²SCAN+rVV10 that is 0.29 eV wider than parallel spins'. The list leaves out further states, from +0.8 up."]}}